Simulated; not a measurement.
{"formula": "HoHg", "space_group": "Pm-3m", "property": "surface energy and work function", "of": {"face": "(1 0 0)", "terminations": ["Ho, with Hg at 1.84 Å beneath it as cut", "Hg, with Ho at 1.84 Å beneath it as cut"]}, "method": {"name": "r²SCAN on a slab", "program": "our DFT code", "known_error": "In our r²SCAN tests, work functions were 0.2 eV too low on average and up to 0.7 (37 faces of 16 crystals), and five elements' mean surface energies within 21% of measurement; compounds' are untested."}, "notes": ["The surface stress is rough: in our test on one face of a metal, it went from 0.8 to 1.9 N/m with the mesh and the thickness.", "The cut breaks 29.7 Ho–Hg (3.18 Å) and 7.4 Ho–Ho (3.67 Å) bonds per nm², for the two new faces together.", "The slab's two sides differ, so its energy and stress are their means, and any pair of numbers is in the order of the terminations.", "The slab is bare and stoichiometric. A learned potential (PET-OMat) chose its cut and starting positions, from which r²SCAN relaxed it, with its middle held. A reconstruction may have been missed, and no other thickness was tried.", "The values leave out spin–orbit coupling.", "The remaining notes are on the crystal's structure and ground state.", "Ho is calculated as trivalent, with its 4f electrons held in the core, so their moment and levels are left out. Its PAW file is pslibrary's, regenerated with an added f projector that was set by agreement with VASP.", "The ground state's values with spin–orbit coupling are our DFT code's without it, plus the changes that VASP finds in r²SCAN, since our DFT code can't add it with our PAW files that hold 4f electrons in the core."], "structure": {"cell": {"a": 3.671}, "sites": [["Ho", "1a", 0, 0, 0], ["Hg", "1b", 0.5, 0.5, 0.5]], "relaxed_in": "r²SCAN", "starting_structure": "a measured one from the Crystallography Open Database", "slab": {"atoms": 8, "thickness_A": 14.7, "surface_cell": {"a": 3.67, "b": 3.67, "gamma": 90.0}}}, "values": {"mean_surface_energy_J_per_m2": 1.31, "work_function_eV": [3.29, 4.3], "mean_tensile_surface_stress_averaged_over_directions_N_per_m": 0.6, "outer_atoms_move_out_from_slab_middle_A": [{"Ho": -0.14}, {"Hg": -0.08}]}, "ground_state": {"method": "r²SCAN", "program": "our DFT code", "energy_above_hull_meV_per_atom": 0, "magnetic_order_without_4f_moments": "none"}, "notes_on_the_results": {"notes": ["Another cut of this face gives 1.35 J/m²."]}, "run_times": {"this_property": ["The learned potential PET-OMat, first guess at the structure, which DFT may not use (2 atoms): 15 s on 4 vCPUs (Intel Xeon).", "The learned potential PET-OMat, screening and relaxations of candidate slabs, 3 runs (at most 112 atoms): from 13 s (1 face) to 24 s (7 faces) on 16 vCPUs (Intel Xeon), summing to 51 s.", "Our DFT code, r²SCAN relaxation in a fixed cell, 4 runs (cell with vacuum): from 11 s (14 atoms, 49 k-points, 4 steps) to 91 s (28 atoms, 35 k-points, 4 steps) on 16 vCPUs (Intel Xeon), summing to 2.6 min.", "Our DFT code, r²SCAN relaxation in a fixed cell (8 atoms, 100 k-points, cell with vacuum, 4 steps): 41 s on 4 vCPUs (Intel Xeon).", "Our DFT code, r²SCAN single point, 3 runs (cell with vacuum): from 15 s (12 atoms, 165 k-points) to 65 s (28 atoms, 77 k-points) on 16 vCPUs (Intel Xeon), summing to 1.7 min.", "Our DFT code, r²SCAN single point, 7 runs: from 11 s (2 atoms, 4,050 k-points) to 75 s (14 atoms, 121 k-points, cell with vacuum) on 4 vCPUs (Intel Xeon), summing to 5.2 min.", "Together these used 1.8 vCPU-hours.", "These runs were for 5 cuts of its faces together."]}}